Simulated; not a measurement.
{"formula": "AgCd2AlS4", "space_group": "I-42m", "property": "point defect", "of": {"defect": "Si on Al's site"}, "method": {"name": "r²SCAN supercell at one k-point, searched from several starting structures in PBEsol, corrected for its size, and set against HSE06's band edges", "program": "VASP 6.6.1, with our DFT code for the band edges and the permittivity, and pydefect 0.10.1 for the correction"}, "notes": ["Charges from +1 to −1 were calculated, in a supercell of 48 atoms whose images lie 10.7 Å apart. There, at one mean-value k-point, away from Γ, VASP relaxed eleven defect structures with PBEsol, and then, with r²SCAN, the best at each charge that the defect held. A relaxation stops, often at its first step in the second functional, once it is predicted to gain under 4 meV more in the first or 8 meV in the second, and that gain is counted. One that runs out of steps may have up to 50 meV left. The size correction (after Kumagai and Oba) uses a static permittivity of 8.3 to 8.6 by axis.", "The remaining notes are on the crystal's structure and ground state.", "r²SCAN puts Cu's and Ag's filled d levels too high, so such a compound's gap is typically 0.6 to 1.1 eV too narrow, and can close."], "caution": "Some of these results are doubtful; see the notes after them.", "values": {"host_band_gap_eV": 2.47, "stable_charges": [1, 0], "transition_levels": [{"charges": "+1/0", "above_valence_band_eV": 2.43, "below_conduction_band_eV": 0.04, "kind": "shallow donor"}], "formation_energy_with_fermi_level_at_valence_band_top_eV": {"+1": -1.03, "0": 1.4}, "formation_energy_with_fermi_level_in_mid_gap_eV": 0.2, "growth_for_these_energies": {"favours_the_defect": "most", "chemical_potentials_from_elements_at_0_K_eV": {"Si": -0.86, "Al": -2.07}, "in_equilibrium_with": ["elemental Ag", "solid CdS from the Materials Project", "solid AgAlS₂ from the Materials Project", "solid Cd₄SiS₆ from the Materials Project"]}}, "structure": {"cell": {"a": 5.818, "c": 10.997}, "sites": [["Ag", "2a", 0, 0, 0], ["Cd", "4d", 0, 0.5, 0.25], ["Al", "2b", 0, 0, 0.5], ["S", "8i", 0.2271, 0.2271, 0.3843]], "relaxed_in": "r²SCAN", "starting_structure": "a calculated one, made by putting other elements into a structure from the Materials Project or the Crystallography Open Database and relaxing it with the learned potential PET-OMat"}, "ground_state": {"method": "r²SCAN", "program": "our DFT code", "energy_above_hull_meV_per_atom": 0, "magnetic_order": "none"}, "notes_on_the_results": {"notes": ["Aligned by the mean electrostatic potential, HSE06's valence-band top lies 0.52 eV below r²SCAN's, and its conduction-band bottom 0.17 eV above r²SCAN's, whose gap is 1.79 eV with the supercell's settings. Unless it is said below, a deep level stays put while those edges move, so its depth changes by that edge's shift.", "The level (+1/0) is shallow: no deeper state of its electron was found by a search that began in PBEsol, and a hydrogen-like model with a calculated band mass of 0.21 free-electron masses binds it by roughly 0.04 eV.", "At a charge of +1, it has 4 S at 2.15 Å, where Al had 4 S at 2.26 Å.", "With the Fermi level at the valence-band top, the formation energy is 4.76 eV at a charge of −1. By these runs that charge is never stable, and in a larger cell the defect may not keep it.", "With the Fermi level less than 1.03 eV above the valence-band top its energy is below zero, so it would form until it had pushed the Fermi level back.", "Only the nearest neighbours are listed, so longer bonds may be left out. HSE06 often makes so wide a gap too narrow, by a few tenths of an eV or, in the widest, by over 2 eV, so levels may lie further from one edge or both than is given, and one just inside the true gap may be missed. The edges' error also passes into the formation energies of charged states, and of those with a shallow or localised carrier."], "on_the_method": {"known_error": "Twenty donors' levels were 0.15 eV from measured ones on average, but the seven deeper than 0.1 eV were 0.4 off and the worst 1.4; formation energies were 0.5 eV off for Schottky and Frenkel pairs, nearly all in halides, and a like calculation of neutral oxygen vacancies was 0.8 eV off."}}, "run_times": {"this_property": ["Our DFT code, r²SCAN single point (8 atoms, 75 k-points): 7 s on 4 vCPUs (AMD EPYC).", "Our DFT code, HSE06 single point with band energies (8 atoms, 75 k-points, bands at 2 k-points): 58 s on 16 vCPUs (AMD EPYC).", "Our DFT code, r²SCAN single point with band energies (8 atoms, 5×5×5 k-mesh, bands at 4 k-points): 8 s on 4 vCPUs (AMD EPYC).", "Our DFT code, r²SCAN DFPT Γ-point phonons, permittivity and Born charges with their ground state (8 atoms, 75 k-points, further k-points of its own for the field's response): 75 s on 4 vCPUs (Intel Xeon 6975P-C).", "pydefect, finite-size charge corrections, 11 runs: 2 s each on 4 vCPUs (AMD EPYC), summing to 22 s.", "Its runs, timed or not, include those on the perfect crystal, and any on an element, but not those behind its hull of competing phases."]}}